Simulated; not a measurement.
{"formula": "Yb4Mg4Fe3H22", "space_group": "P-43m", "property": "relaxed structure and formation energy", "method": {"name": "r²SCAN", "program": "dft", "known_error": "On compounds other than oxides and halides in our tests, it missed measured formation enthalpies by 0.06 eV per atom and volumes by 1.6% on average."}, "notes": ["The hull is built from a list of measured and predicted phases of these elements, in the same method. Most of those were relaxed by a learned potential and then loosely by DFT, which in a few left the potential's cell as it was.", "In our tests the cohesive energies of 22 transition metals missed by 0.4 eV per atom on average, and a compound carries its elements' errors in proportion.", "The formation energy leaves out zero-point energy, which matters with so much hydrogen.", "A label such as H1 counts that element's sites, in the structure's order.", "Our list of phases has no other structure of this formula, so none was compared.", "r²SCAN binds trivalent Yb too weakly, by about 0.6 eV for each Yb atom beyond its usual error, and divalent YbCl₂ by 0.4, in our tests against measurement."], "caution": "Some of these results are doubtful; see the notes after them.", "values": {"formation_energy_eV_per_atom": -0.479, "energy_above_hull_meV_per_atom": 0, "cohesive_energy_eV_per_atom": 2.91, "band_gap_eV": 0.0, "states_at_fermi_level_per_eV_per_atom": 0.16, "unenhanced_sommerfeld_coefficient_mJ_per_K2_per_mol_of_atoms": 0.38, "density_g_per_cm3": 5.73, "volume_Å3_per_atom": 8.6, "magnetic_order": "none", "formation_energy_with_spin_orbit_eV_per_atom": -0.475, "band_gap_with_spin_orbit_eV": 0.0, "states_at_fermi_level_with_spin_orbit_per_eV_per_atom": null, "dimensions_of_bonding": 3, "is_polar": false, "nearest_neighbours_Å": {"Fe–H": 1.57, "Mg–H": 1.85, "Yb–H": 2.32}, "neighbours": {"Yb": "12 H (3 at 2.32, 6 at 2.38 and 3 at 2.72 Å) [YbH₁₂ anticuboctahedron]", "Mg": "10 H (1 at 1.85, 3 at 2.00 and 6 at 2.36 Å)", "Fe": "6 H (2 at 1.57 and 4 at 1.58 Å) [FeH₆ octahedron]", "H1": "1 Mg at 1.85 Å and 3 Yb at 2.32 Å", "H2": "1 Fe at 1.57 Å, 2 Mg at 2.00 Å and 2 Yb at 2.72 Å", "H3": "1 Fe at 1.58 Å, 2 Mg at 2.36 Å and 2 Yb at 2.38 Å"}, "shortest_distances_of_other_pairs_Å": {"Mg–Fe": 2.73, "Yb–Fe": 3.04, "Yb–Mg": 3.34, "Yb–Yb": 3.86, "Mg–Mg": 3.94}, "lowest_mixture_of_other_formulas": [{"formula": "Mg2FeH6", "space_group": "Fm-3m", "share_of_atoms": 0.515, "formation_energy_eV_per_atom": -0.32, "structure_is_from": "the Materials Project"}, {"formula": "Yb2FeH6", "space_group": "Fm-3m", "share_of_atoms": 0.303, "formation_energy_eV_per_atom": -0.601, "structure_is_by_analogy": true}, {"formula": "Yb4H9", "space_group": "I4/mmm", "share_of_atoms": 0.175, "formation_energy_eV_per_atom": -0.706, "structure_is_by_analogy": true}, {"formula": "Mg", "share_of_atoms": 0.007}], "energy_above_that_mixture_meV_per_atom": -9}, "structure": {"cell": {"a": 6.573}, "sites": [["Yb", "4e", 0.2078, 0.2078, 0.2078], ["Mg", "4e", 0.712, 0.712, 0.712], ["Fe", "3c", 0, 0.5, 0.5], ["H", "4e", 0.8745, 0.8745, 0.8745], ["H", "6g", 0.2382, 0.5, 0.5], ["H", "12h", 0.2597, 0.5, 0]], "relaxed_in": "r²SCAN", "before_relaxation": {"source": "a calculated one from the Materials Project", "space_group": "P-43m", "cell": {"a": 6.609}, "sites": [["Yb", "4e", 0.2104, 0.2104, 0.2104], ["Mg", "4e", 0.7137, 0.7137, 0.7137], ["Fe", "3c", 0, 0.5, 0.5], ["H", "4e", 0.8742, 0.8742, 0.8742], ["H", "6g", 0.2387, 0.5, 0.5], ["H", "12h", 0.2606, 0.5, 0]]}}, "notes_on_the_results": {"notes": ["A learned potential took the relaxation's first steps, and DFT finished it. Its relaxation looked for no distortion of lower symmetry, except any that an order of spins or orbitals brings. A separate calculation of its harmonic phonons, in the same method, gave an imaginary mode. That may mean that the crystal would distort at 0 K, but in a metal or a magnet it can also be only an error of that calculation. These values are for the structure as given.", "The values with spin–orbit coupling rest on a further run, with no atom moved. All the others leave it out. The states vary steeply with energy near the Fermi level, so their average can be far from the density at that level itself.", "The states at the Fermi level are averaged over about 0.1 eV. Its bands overlap so little that this average may be what gives it most of them, so they and the Sommerfeld coefficient are only rough.", "Through its 12 H, Yb shares faces with 6 Mg and 3 Fe, edges with 3 Yb, and corners with 9 Yb. Through its 10 H, Mg shares faces with 6 Yb and 3 Fe, and corners with 9 Mg. Through its 6 H, Fe shares faces with 4 Yb and 4 Mg.", "The formation energy is relative to fcc Yb, hcp Mg, ferromagnetic bcc Fe and H₂ molecules.", "The relaxed crystal is itself among the listed phases, one from the Materials Project, and the Materials Project or the COD lists a sample in its space group.", "No lower state came from starting with parallel or opposed spins.", "Any gap is under 0.05 eV, as the valence and conduction bands touch or nearly do. r²SCAN puts ytterbium's filled 4f states too high, which often closes a gap. In that functional the crystal's electrons nearly fill whole bands, so the real one may well be a semiconductor.", "With spin–orbit coupling it has no gap, as the valence and conduction bands touch."]}, "run_times": {"relaxation_and_ground_state": ["The learned potential PET-OMat, first guess at the structure, which DFT may not use (33 atoms): 8 s on 4 vCPUs (Intel Xeon).", "r²SCAN single point, 3 runs (33 atoms): from 17 s (108 k-points, light settings) to 67 s (32 k-points, spin-polarised) on 4 vCPUs (AMD EPYC), summing to 2.1 min.", "r²SCAN single point, 6 runs: from 21 s (33 atoms, 500 k-points) to 1.9 min (66 atoms, 4×4×4 k-mesh, spin-polarised, light settings) on 16 vCPUs (AMD EPYC), summing to 6.9 min.", "r²SCAN relaxation (33 atoms, 128 k-points, 8 steps): 58 s on 16 vCPUs (AMD EPYC).", "r²SCAN single point with band energies, 2 runs (33 atoms, 256 k-points): 24 s (bands at 48 k-points) and 37 s (bands at 118 k-points) on 16 vCPUs (AMD EPYC).", "r²SCAN single point with band energies (33 atoms, 256 k-points, bands at 2 k-points): 45 s on 4 vCPUs (AMD EPYC).", "r²SCAN single point with density of states (33 atoms, 5×5×5 k-mesh, 10×10×10 k-mesh for the density of states): 17 s on 16 vCPUs (AMD EPYC).", "r²SCAN+SOC single point with density of states (33 atoms, 5×5×5 k-mesh, 10×10×10 k-mesh for the density of states): 2.7 min on 16 vCPUs (AMD EPYC).", "r²SCAN+SOC single point with band energies (33 atoms, 5×5×5 k-mesh, bands at 7 k-points): 82 s on 16 vCPUs (AMD EPYC).", "Together these used 3.7 vCPU-hours."]}}